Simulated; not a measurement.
{"formula": "Ba10Bi4O3", "space_group": "I4/mmm", "property": "phonon spectrum", "method": {"name": "harmonic phonons by finite displacements in r²SCAN+rVV10", "program": "The DFT code for the forces and phonopy 4.13 for the interpolation, with our own scripts for the force constants and sums", "known_error": "In our tests on crystals that r²SCAN makes metals without moments, the entropy at 298 K was typically 2% from the measured one and at worst 13% too low (13 crystals), the highest optical frequency at Γ, without any longitudinal shift, typically 4% and at worst 14% (14), and the zone's boundary wasn't tested."}, "notes": ["The force constants are from frozen waves at 4 distinct wavevectors, on a superlattice that is at least 10 Å across. The softest waves were calculated again with more k-points.", "The electrons are smeared by 0.15 eV, which weakens any anomaly that comes from the Fermi surface.", "The sums over the modes are given whether or not the crystal survives to each temperature, and leave out anharmonicity, thermal expansion and the electrons' part.", "The k-points can move a metal's low modes far: in our tests a denser mesh raised one by half in one metal, and made a large imaginary one real in another.", "An instability that the Fermi surface causes between the calculated wavevectors could be missed, as could a weak one to a uniform strain.", "The Debye temperature is that of a Debye spectrum with the same mean frequency, and can lie far from the usual one, which rests on the sound waves.", "The dispersion's lines are in the reciprocal axes of the conventional cell, and run from Γ up to the wave that doubles the primitive cell. A point with * is interpolated, which is least sure for the lowest branches, and can make a real mode imaginary.", "Wavevectors q are in the reciprocal axes of the conventional cell.", "The vibrations are calculated without spin–orbit coupling, which can shift them with such heavy atoms."], "values": {"has_imaginary_modes": false, "highest_frequency_cm-1": 311, "optical_frequencies_at_gamma_cm-1": [24, 24, 32, 32, 40, 48, 48, 49, 55, 55, 57, 61, 61, 61, 63, 63, 67, 67, 67, 68, 68, 68, 70, 72, 72, 72, 75, 75, 78, 84, 86, 105, 107, 107, 111, 111, 113, 115, 115, 170, 181, 203, 203, 204, 204, 226, 226, 253], "frequencies_at_zone_boundary_cm-1": {"q = (0, 0, 1)": [12, 12, 16, 16, 23, 24, 35, 35, 47, 47, 56, 56, 57, 60, 60, 60, 61, 64, 64, 67, 67, 67, 67, 67, 67, 68, 72, 73, 73, 74, 74, 78, 82, 87, 105, 107, 107, 111, 111, 113, 116, 116, 172, 179, 203, 203, 204, 204, 226, 226, 254], "q = (1/2, 1/2, 0)": [35, 36, 40, 40, 43, 43, 46, 50, 54, 54, 54, 55, 55, 57, 57, 59, 60, 60, 61, 61, 63, 66, 66, 72, 74, 75, 76, 79, 79, 81, 82, 88, 89, 90, 90, 96, 96, 110, 110, 138, 140, 154, 176, 186, 235, 285, 285, 303, 303, 304, 304], "q = (1/2, 0, 1/2)": [36, 43, 45, 48, 48, 48, 48, 49, 49, 50, 51, 53, 54, 55, 57, 60, 62, 62, 65, 68, 70, 71, 72, 76, 76, 77, 79, 81, 81, 83, 86, 88, 90, 92, 94, 94, 96, 96, 102, 105, 117, 130, 166, 177, 207, 207, 219, 243, 299, 310, 311]}, "dispersion_cm-1": {"(ζ, 0, 0)": {"ζ = 0": [0, 0, 0, 24, 24, 32, 32, 40, 48, 48, 49, 55, 55, 57, 61, 61, 61, 63, 63, 67, 67, 67, 68, 68, 68, 70, 72, 72, 72, 75, 75, 78, 84, 86, 105, 107, 107, 111, 111, 113, 115, 115, 170, 181, 203, 203, 204, 204, 226, 226, 253], "ζ = 1/2*": [36, 43, 45, 47, 48, 48, 49, 49, 49, 49, 51, 53, 55, 55, 57, 60, 62, 62, 65, 68, 70, 71, 72, 75, 76, 78, 78, 81, 81, 83, 86, 88, 89, 92, 93, 94, 96, 96, 102, 105, 117, 130, 166, 177, 207, 207, 219, 243, 299, 310, 311], "ζ = 1": [12, 12, 16, 16, 23, 24, 35, 35, 47, 47, 56, 56, 57, 60, 60, 60, 61, 64, 64, 67, 67, 67, 67, 67, 67, 68, 72, 73, 73, 74, 74, 78, 82, 87, 105, 107, 107, 111, 111, 113, 116, 116, 172, 179, 203, 203, 204, 204, 226, 226, 254]}, "(ζ, ζ, 0)": {"ζ = 0": [0, 0, 0, 24, 24, 32, 32, 40, 48, 48, 49, 55, 55, 57, 61, 61, 61, 63, 63, 67, 67, 67, 68, 68, 68, 70, 72, 72, 72, 75, 75, 78, 84, 86, 105, 107, 107, 111, 111, 113, 115, 115, 170, 181, 203, 203, 204, 204, 226, 226, 253], "ζ = 1/4*": [33, 36, 37, 38, 39, 41, 45, 45, 46, 54, 55, 55, 56, 59, 59, 60, 61, 62, 64, 64, 64, 65, 70, 72, 73, 76, 78, 81, 81, 81, 86, 88, 90, 93, 94, 94, 96, 98, 101, 123, 126, 136, 169, 180, 244, 258, 258, 260, 260, 262, 262], "ζ = 1/2": [35, 36, 40, 40, 43, 43, 46, 50, 54, 54, 54, 55, 55, 57, 57, 59, 60, 60, 61, 61, 63, 66, 66, 72, 74, 75, 76, 79, 79, 81, 82, 88, 89, 90, 90, 96, 96, 110, 110, 138, 140, 154, 176, 186, 235, 285, 285, 303, 303, 304, 304]}, "(0, 0, ζ)": {"ζ = 0": [0, 0, 0, 24, 24, 32, 32, 40, 48, 48, 49, 55, 55, 57, 61, 61, 61, 63, 63, 67, 67, 67, 68, 68, 68, 70, 72, 72, 72, 75, 75, 78, 84, 86, 105, 107, 107, 111, 111, 113, 115, 115, 170, 181, 203, 203, 204, 204, 226, 226, 253], "ζ = 1/2*": [7, 7, 12, 21, 21, 34, 34, 34, 47, 47, 55, 55, 55, 57, 61, 61, 61, 64, 64, 67, 67, 67, 67, 67, 68, 70, 71, 73, 73, 75, 75, 78, 82, 87, 105, 107, 107, 111, 111, 113, 115, 115, 171, 180, 203, 203, 204, 204, 226, 226, 253], "ζ = 1": [12, 12, 16, 16, 23, 24, 35, 35, 47, 47, 56, 56, 57, 60, 60, 60, 61, 64, 64, 67, 67, 67, 67, 67, 67, 68, 72, 73, 73, 74, 74, 78, 82, 87, 105, 107, 107, 111, 111, 113, 116, 116, 172, 179, 203, 203, 204, 204, 226, 226, 254]}}, "density_of_states": {"bin_width_cm-1": 20, "percent_of_modes": [0, 6, 24, 25, 17, 6, 3, 1, 3, 1, 2, 2, 4, 2, 2, 1]}, "mean_frequency_cm-1": 100, "mean_frequency_by_element_cm-1": {"Ba": 76, "Bi": 61, "O": 233}, "debye_temperature_of_the_mean_frequency_K": 192, "widest_gap_cm-1": 17, "branch_groups": [{"branches": 42, "range_cm-1": [0, 154], "kinetic_energy_percent": {"Ba": 70, "Bi": 29}}, {"branches": 2, "range_cm-1": [166, 186], "kinetic_energy_percent": {"O": 83, "Ba": 16}}, {"branches": 7, "range_cm-1": [203, 311], "kinetic_energy_percent": {"O": 98}}], "zero_point_energy_meV_per_atom": 18.6, "vibrational_free_energy_meV_per_atom": {"50 K": 17, "100 K": 8, "200 K": -25, "298 K": -70, "600 K": -250, "1000 K": -550}, "vibrational_entropy_J_per_K_mol_atoms": {"50 K": 10.8, "100 K": 23.2, "200 K": 38.6, "298 K": 48.2, "600 K": 65.4, "1000 K": 78.0}, "isochoric_heat_capacity_J_per_K_mol_atoms": {"50 K": 14.9, "100 K": 20.6, "200 K": 23.5, "298 K": 24.3, "600 K": 24.8, "1000 K": 24.9}, "isochoric_specific_heat_at_298_K_J_per_g_K": 0.183, "mean_on_site_force_constant_N_per_m": {"Ba": 54, "Bi": 50, "O": 54}, "rms_displacement_along_one_axis_at_298_K_Å": {"Ba": 0.124, "Bi": 0.112, "O": 0.122}, "rms_displacement_along_one_axis_at_0_K_Å": {"Ba": 0.044, "Bi": 0.038, "O": 0.071}, "rms_displacement_by_axis_at_298_K_Å": {"Ba": {"c": 0.128, "perpendicular to c": 0.122}, "Bi": {"c": 0.107, "perpendicular to c": 0.115}, "O": {"c": 0.147, "perpendicular to c": 0.107}}}, "structure": {"cell": {"a": 5.371, "c": 39.875}, "sites": [["Ba", "4c", 0, 0.5, 0], ["Ba", "4e", 0, 0, 0.0681], ["Ba", "4e", 0, 0, 0.2129], ["Ba", "8g", 0, 0.5, 0.137], ["Bi", "4e", 0, 0, 0.3016], ["Bi", "4e", 0, 0, 0.4321], ["O", "2a", 0, 0, 0], ["O", "4e", 0, 0, 0.1371]], "relaxed_in": "r²SCAN+rVV10", "starting_structure": "a calculated one from the Alexandria database"}, "ground_state": {"method": "r²SCAN+rVV10", "program": "dft", "energy_above_hull_meV_per_atom": 20, "magnetic_order": "none"}, "notes_on_the_results": {"notes": ["The zone's boundary is listed only where a wave doubles the cell. The softest mode there has 60% of its kinetic energy on Ba and 38% on Bi, and moves the atoms mostly perpendicular to c."]}, "run_times": {"this_property": ["r²SCAN+rVV10 single point, 61 runs: from 10 s (17 atoms, 200 k-points) to 39 min (34 atoms, 324 k-points) on 16 vCPUs, summing to 4.8 h.", "phonopy, phonon spectrum and thermal properties from given force constants (17 atoms): 2 s on 4 vCPUs (Intel Xeon).", "phonopy, phonon density of states from given force constants (17 atoms): 1 s on 4 vCPUs (Intel Xeon).", "phonopy, phonon dispersion from given force constants (17 atoms): 2 s on 4 vCPUs (Intel Xeon).", "Together these used 76 vCPU-hours."]}}